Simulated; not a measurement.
{"material": "amorphous Ge₂₂Sb₂₀Te₃₃Se₂₅", "family": "infrared chalcogenide glasses", "design": {"base": "Te", "second": "Se", "second_percent": 25, "third": "Sb", "third_percent": 20, "fourth": "Ge", "fourth_percent": 22}, "nominal_atomic_percent": {"Ge": 22.0, "Sb": 20.0, "Se": 25.0, "Te": 33.0}, "method": "One cell of this glass, which learned potentials quenched from the melt and DFT then relaxed. One cell's values scatter about the glass's. The melts were cooled under a load, which was chosen to bring six trial glasses near their measured densities. So fast a quench leaves more disorder than a real glass has, and the composition may really crystallise or unmix. VASP then calculated the cells in r²SCAN+rVV10 at one k-point, without spin. A cell counts as relaxed if no force is over 0.15 eV/Å. A learned potential proposes how the ions follow a strain or a field, and directions in which it slides are pinned. That can leave one cell's modulus a fifth too high. The moduli are Voigt's averages, an upper bound. Neighbours are counted within 0.4 Å of the sum of their covalent radii but not across four-membered rings, and their means are over the atoms. The mean bond length averages each kind of bond's median. The formation energy is from the elements' crystals and molecules, whose runs had their own cutoff and k-meshes, with no correction. The electrons' responses are plain r²SCAN's. The spectrum is of independent electrons on a finer mesh, with the empty bands raised by HSE06's shift. Tauc's line is fitted where α is 100,000 to 400,000 per cm. The index is at 1550 nm, from that spectrum alone. The index leaves out the defects' absorption, below the Tauc gap or under 0.25 eV in r²SCAN. A nearly gapless cell's index can be a fifth from the others'.", "check_against_measurements": {"summary": "Against measurements on chalcogenide films and glasses, this method's mean error, and its root-mean-square error in a change, were: density 3% low and 4% (32 cases, and 1 with no value); Young's modulus 14% low and 20% (32 cases); index 7% high and 11% (18 cases); dielectric constant κ 4% high and 24% (8 cases, and 2 with no value); Tauc gap 22% low and 29% (27 cases). Over amorphous materials of all sorts, they were 1% high and 2% for 50 bond lengths, and 1% high and 13% for 53 coordination numbers. Between like materials the Tauc gap did no better than predicting no change. There were too few cases to judge dielectric constant κ. No formation energy or thermal conductivity was compared.", "properties": {"density": {"bar": "met", "least_change_taken_as_resolved": "10%"}, "Young's modulus": {"bar": "missed, with an error in a change of 20%, against a bar of 13% and 44% for predicting no change", "least_change_taken_as_resolved": "22%"}, "refractive index": {"bar": "missed, with an error in a change of 11%, against a bar of 3.5% and 22% for predicting no change", "least_change_taken_as_resolved": "13%"}, "mean bond length": {"bar": "missed, with an error in a change of 2.7% among films, against a bar of 2% and 22% for predicting no change", "least_change_taken_as_resolved": "4%"}, "mean coordination number": {"bar": "missed, with an error in a change of 13% (15% among films), against a bar of 10% and 69% for predicting no change", "least_change_taken_as_resolved": "17%"}}, "failed": {"Tauc gap, between like materials": "an error in a change of 29%, against a bar of 9% and 24% for predicting no change"}}, "atoms_in_the_cell": {"Ge": 22, "Sb": 20, "Se": 25, "Te": 33}, "density_g_per_cm3": 5.381, "youngs_modulus_gpa": 24.442, "mean_coordination": 2.68, "mean_bond_length_angstrom": 2.69, "formation_energy_ev_per_atom": -0.059, "bulk_modulus_gpa": 19.358, "shear_modulus_gpa": 9.477, "failures": [], "structure_from_the_learned_potential": {"cubic_cell_side_angstrom": 14.582, "positions_angstrom": {"Ge": [[14.105, 1.021, 11.101], [12.232, 6.228, 7.092], [8.7, 0.947, 13.606], [1.077, 3.057, 12.103], [2.305, 8.658, 1.094], [13.71, 6.026, 4.338], [8.646, 13.537, 6.485], [11.057, 10.188, 12.99], [10.349, 13.631, 4.304], [13.204, 12.084, 6.451], [12.64, 14.311, 7.346], [10.858, 4.382, 2.254], [7.897, 9.324, 8.612], [2.276, 12.755, 8.751], [12.523, 7.934, 0.64], [14.483, 1.339, 7.889], [6.63, 2.433, 13.643], [7.763, 5.805, 0.31], [6.212, 9.88, 2.903], [6.511, 13.178, 8.135], [7.107, 2.294, 8.069], [4.351, 4.494, 1.883]], "Sb": [[0.61, 8.255, 7.847], [12.499, 1.686, 14.562], [10.514, 13.68, 10.692], [8.337, 12.375, 0.904], [4.064, 13.484, 1.009], [8.037, 8.12, 12.992], [9.115, 9.845, 5.246], [7.944, 5.889, 8.849], [4.091, 5.921, 13.248], [4.506, 2.689, 10.579], [14.496, 5.305, 0.347], [5.113, 13.609, 4.531], [11.198, 8.229, 9.884], [4.121, 7.101, 9.02], [4.167, 9.777, 7.83], [0.112, 0.597, 4.114], [3.529, 6.783, 5.021], [12.062, 11.971, 1.319], [7.87, 5.216, 4.764], [1.536, 10.941, 12.608]], "Se": [[10.405, 9.312, 0.535], [13.019, 4.355, 5.934], [6.676, 10.46, 0.479], [11.644, 11.533, 4.681], [11.947, 12.346, 13.302], [9.075, 3.609, 8.395], [2.464, 8.976, 9.911], [2.766, 4.699, 11.003], [6.551, 3.923, 11.753], [6.72, 3.694, 1.147], [13.338, 7.986, 5.785], [12.987, 3.234, 2.163], [13.032, 13.457, 10.128], [3.397, 10.395, 14.259], [13.355, 2.761, 9.386], [4.236, 13.751, 7.394], [9.175, 10.223, 11.559], [1.517, 0.552, 9.482], [7.796, 11.704, 4.004], [12.113, 0.76, 5.111], [9.412, 3.32, 3.827], [9.496, 10.925, 7.58], [7.866, 13.373, 13.079], [12.911, 6.257, 9.337], [5.211, 3.709, 8.188]], "Te": [[1.563, 7.265, 13.424], [14.062, 9.962, 1.633], [9.78, 7.034, 6.944], [3.235, 0.743, 3.089], [9.507, 6.22, 11.233], [10.086, 0.8, 1.256], [13.424, 4.501, 12.474], [6.623, 14.437, 2.013], [11.445, 6.8, 3.126], [14.044, 14.046, 1.143], [1.374, 13.7, 13.278], [8.249, 7.083, 2.657], [4.411, 1.188, 13.476], [3.858, 11.376, 3.17], [6.973, 0.466, 9.961], [0.851, 12.683, 5.245], [3.407, 12.693, 11.313], [1.51, 5.753, 3.288], [1.823, 3.209, 0.113], [10.482, 1.696, 11.835], [10.246, 0.453, 8.174], [6.26, 11.125, 9.808], [2.319, 5.634, 7.292], [5.146, 4.217, 4.467], [1.374, 2.296, 6.007], [6.589, 8.671, 6.224], [10.171, 4.72, 14.364], [13.461, 10.504, 8.506], [12.943, 8.667, 12.084], [4.771, 7.211, 1.416], [5.457, 8.124, 11.865], [2.067, 9.433, 5.731], [7.277, 1.253, 5.682]]}}, "structure_relaxed_by_dft": {"cubic_cell_side_angstrom": 14.664, "positions_angstrom": {"Ge": [[14.053, 0.901, 11.196], [12.149, 6.325, 7.171], [8.978, 1.161, 14.006], [1.017, 3.163, 11.837], [1.97, 8.68, 1.357], [13.715, 5.864, 4.388], [8.612, 13.502, 6.425], [10.975, 10.218, 13.405], [10.635, 13.99, 4.493], [13.41, 12.248, 6.382], [12.854, 14.413, 7.422], [10.903, 4.029, 2.097], [7.939, 9.38, 8.589], [2.258, 12.807, 8.71], [12.332, 7.671, 0.848], [0.021, 1.364, 8.034], [6.807, 2.51, 13.382], [7.877, 5.798, 0.262], [6.375, 9.971, 2.849], [6.468, 13.348, 8.187], [7.114, 2.286, 8.257], [4.488, 4.572, 1.501]], "Sb": [[0.501, 8.253, 7.659], [13.522, 1.781, 14.583], [10.533, 13.749, 10.764], [8.479, 12.521, 0.761], [4.305, 13.897, 0.832], [7.572, 8.786, 13.728], [9.205, 9.811, 5.22], [7.951, 5.804, 9.084], [4.125, 6.328, 13.336], [4.349, 3.059, 10.511], [14.487, 5.38, 0.322], [5.252, 13.665, 4.518], [10.979, 8.279, 10.125], [4.233, 7.346, 8.914], [4.107, 10.0, 7.673], [0.3, 0.714, 4.129], [3.562, 6.964, 4.744], [12.466, 12.262, 1.406], [7.895, 4.45, 4.768], [1.347, 11.101, 12.651]], "Se": [[10.395, 9.396, 0.891], [13.24, 4.424, 6.309], [6.356, 10.828, 0.38], [11.805, 11.767, 4.644], [12.048, 12.343, 13.478], [9.093, 3.532, 8.724], [2.42, 9.111, 9.658], [2.522, 4.923, 10.816], [6.299, 4.333, 11.744], [6.766, 3.662, 0.931], [13.228, 7.975, 5.666], [13.163, 3.167, 2.199], [13.091, 13.468, 10.19], [2.637, 10.765, 0.153], [13.469, 2.766, 9.493], [4.204, 13.886, 7.403], [9.0, 10.379, 12.094], [1.526, 0.46, 9.661], [8.012, 11.708, 3.86], [12.462, 0.911, 5.205], [9.456, 2.745, 3.491], [9.5, 11.025, 7.509], [7.989, 13.719, 13.17], [12.867, 6.561, 9.409], [5.206, 3.721, 8.111]], "Te": [[1.414, 7.418, 13.646], [14.048, 9.284, 2.117], [9.616, 6.894, 6.963], [3.428, 0.754, 3.151], [9.389, 6.354, 11.438], [10.741, 14.576, 1.806], [13.41, 4.463, 12.517], [6.83, 14.528, 2.052], [11.246, 6.411, 3.226], [0.055, 13.972, 1.137], [1.642, 13.85, 13.017], [8.29, 6.693, 2.845], [4.439, 1.304, 13.497], [4.091, 11.375, 3.282], [6.911, 0.471, 10.117], [1.009, 12.848, 5.247], [3.493, 12.502, 11.256], [1.509, 5.565, 3.335], [1.544, 3.015, 0.062], [10.709, 1.589, 11.98], [10.352, 0.313, 8.135], [6.25, 11.183, 9.738], [2.645, 5.797, 7.13], [5.096, 4.207, 4.128], [1.437, 2.397, 6.153], [6.671, 8.733, 6.174], [10.25, 4.582, 14.347], [13.636, 10.594, 8.363], [12.749, 8.704, 12.269], [5.051, 7.262, 1.171], [5.296, 8.581, 12.007], [1.999, 9.439, 5.565], [7.278, 1.396, 5.818]]}}, "run_times": ["melt and quench on a learned NEP in LAMMPS, and an anneal on PET-MAD-S 1.6, 6 runs (100 atoms): 1,140 to 1,193 s each on 4 vCPUs (AMD EPYC).", "r²SCAN+rVV10 relaxation in VASP, 6 runs (100 atoms): 392 to 7,864 s each on 16 vCPUs (AMD EPYC, Intel Xeon).", "r²SCAN response to a field in VASP, 2 runs (100 atoms): 3,398 to 4,295 s each on 16 vCPUs (AMD EPYC, Intel Xeon).", "r²SCAN+rVV10 force constants in VASP, 2 runs (100 atoms): 612 to 629 s each on 16 vCPUs (AMD EPYC).", "r²SCAN+rVV10 elastic constants in VASP, 6 runs (100 atoms): 1,032 to 2,612 s each on 16 vCPUs (AMD EPYC).", "HSE06 levels in VASP, 4 runs (100 atoms): 156 to 220 s each on 16 vCPUs (AMD EPYC, Intel Xeon).", "r²SCAN optical spectrum in VASP, 4 runs (100 atoms): 318 to 573 s each on 16 vCPUs (AMD EPYC, Intel Xeon).", "r²SCAN response to a field in VASP, with no result, 2 runs: 8,304 to 9,711 s each on 16 vCPUs (AMD EPYC)."]}